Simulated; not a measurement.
{"formula": "Zn2TeSe", "space_group": "I-42d", "property": "Raman spectrum", "method": {"name": "harmonic modes at Γ, from force constants by displacements in r²SCAN+rVV10, and Born charges and Raman tensors by perturbation theory in r²SCAN, with Placzek's formula for a powder's areas at 532 nm and 300 K, off resonance", "program": "The DFT code, with our own scripts for the modes, their symmetries and their areas", "known_error": "In our tests on 40 insulators, half of 110 measured Raman lines were met within 1.4%, and nine in ten within 7%; the line of largest area was the one that is measured strongest in 8 of 10 crystals (whose spectra we took from memory), and no efficiency was set against a measured one."}, "notes": ["Strongest means of largest area. Widths aren't calculated, and a narrow line may stand taller.", "Only a few kinds of bond are examined in naming a mode's motion, so it may also stretch others.", "The values leave out spin–orbit coupling.", "The remaining notes are on the crystal's structure and ground state.", "The gap in r²SCAN+rVV10 is typically 20 to 30% too narrow, by our tests.", "With spin–orbit coupling a gap in r²SCAN+rVV10 is usually too narrow, so it needn't be nearer the real one than the gap without."], "caution": "Some of these results are doubtful; see the notes after them.", "values": {"lines_allowed_by_symmetry": 13, "strongest_line_cm-1": 172, "strongest_line_percent_of_area": 51, "strongest_line_efficiency_1e-9_per_cm_per_sr": 200, "total_efficiency_1e-9_per_cm_per_sr": 400, "lines": [{"frequency_cm-1": 62, "symmetry": "E", "area_percent_of_strongest": 4, "kinetic_energy_and_motion": "Zn 52%, Te 35%"}, {"frequency_cm-1": 77, "symmetry": "E", "area_percent_of_strongest": 30, "kinetic_energy_and_motion": "Zn 63%, Se 21%, Te 15%"}, {"frequency_cm-1": 84, "symmetry": "B1", "area_percent_of_strongest": 8, "kinetic_energy_and_motion": "Zn 49%, Te 38%"}, {"frequency_cm-1": 84, "symmetry": "B2", "area_percent_of_strongest": "<1", "kinetic_energy_and_motion": "Zn 53%, Te 24%, Se 23%"}, {"frequency_cm-1": 155, "symmetry": "E", "area_percent_of_strongest": 8, "kinetic_energy_and_motion": "Te 54%, Se 36%; stretches Zn–Te"}, {"frequency_cm-1": 167, "symmetry": "B1", "area_percent_of_strongest": 3, "kinetic_energy_and_motion": "Te 57%, Se 26%, Zn 17%; stretches Zn–Te"}, {"frequency_cm-1": 172, "symmetry": "A1", "area_percent_of_strongest": 100, "kinetic_energy_and_motion": "Zn 100%"}, {"frequency_cm-1": 182, "symmetry": "B2", "area_percent_of_strongest": "<1", "kinetic_energy_and_motion": "Zn 63%, Te 37%; stretches Zn–Te"}, {"frequency_cm-1": 184, "symmetry": "E", "area_percent_of_strongest": 5, "kinetic_energy_and_motion": "Zn 53%, Te 46%; stretches Zn–Te"}, {"frequency_cm-1": 197, "symmetry": "E", "area_percent_of_strongest": 2, "kinetic_energy_and_motion": "Se 46%, Zn 46%; stretches Zn–Se"}, {"frequency_cm-1": 201, "symmetry": "B1", "area_percent_of_strongest": 13, "kinetic_energy_and_motion": "Se 62%, Zn 34%; stretches Zn–Se"}, {"frequency_cm-1": 209, "symmetry": "B2", "area_percent_of_strongest": 4, "kinetic_energy_and_motion": "Se 54%, Zn 45%; stretches Zn–Se"}, {"frequency_cm-1": 215, "symmetry": "E", "area_percent_of_strongest": 19, "kinetic_energy_and_motion": "Se 59%, Zn 38%; stretches Zn–Se"}], "optical_modes_by_where_symmetry_allows_them": {"Raman": "A1 + 3B1", "Raman and infrared": "3B2 + 6E", "neither Raman nor infrared": "2A2"}, "mean_electronic_permittivity": 7.19}, "structure": {"cell": {"a": 5.861, "c": 11.712}, "sites": [["Zn", "8d", 0.274, 0.25, 0.125], ["Te", "4a", 0, 0, 0], ["Se", "4b", 0, 0, 0.5]], "relaxed_in": "r²SCAN+rVV10", "starting_structure": "a calculated one from the Alexandria database"}, "ground_state": {"method": "r²SCAN+rVV10", "program": "dft", "energy_above_hull_meV_per_atom": 14, "magnetic_order": "none"}, "notes_on_the_results": {"notes": ["In the vibration at 172 cm⁻¹, with the largest move of an atom taken as 0.1 Å, the first-order changes of length include +0.05 Å for Zn–Se (2.46 Å long) and −0.06 Å for Zn–Te (2.62 Å long).", "With a least direct gap of only 1.77 eV in r²SCAN+rVV10, the Raman strengths are rough, and in our test a gap of 1.2 eV gave ZnO the wrong strongest line. They grow fast as a gap narrows, so any error in the gap shows in them, and a laser of 2.33 eV that is near the real gap, or above it, gives other strengths, by resonance.", "Polar modes are given at their transverse frequencies, with only the Raman area that is scattered within about 15 cm⁻¹ of those. Their longitudinal and oblique waves scatter at other frequencies, up to 235 cm⁻¹, and are left out of the lines, the total and the shares.", "A separate calculation of its harmonic spectrum, by frozen waves, found no imaginary mode at its own wavevectors.", "The remaining notes are on the crystal's structure and ground state.", "An estimate puts this formula's other structure higher. It rests on a stored DFT result in the DFT code's r²SCAN, shifted by a fit to the scale of the DFT code's r²SCAN+rVV10. Only the shift depends on a structure that a learned potential relaxed."]}, "run_times": {"this_property": ["r²SCAN+rVV10 finite-difference Γ-point phonons with their ground state (8 atoms, 75 k-points): 35 s on 16 vCPUs (Intel Xeon).", "r²SCAN DFPT permittivity and Born charges with their ground state (8 atoms, 75 k-points, 7×7×7 k-mesh for the density and further k-points of its own for the field's response): 4.2 min on 4 vCPUs (Intel Xeon).", "r²SCAN DFPT Raman tensors and χ⁽²⁾ with their ground state (8 atoms, 4×4×4 k-mesh, 9×9×9 k-mesh for the density and further k-points of its own for the field's response): 4.6 min on 16 vCPUs (AMD EPYC).", "Together these used 99 vCPU-minutes."]}}